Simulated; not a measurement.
{"formula": "LiMoSb2O8", "space_group": "Cmmm", "property": "electric field gradients and quadrupole couplings", "method": {"name": "r²SCAN+U (U = 2.7 eV on Mo)", "program": "dft", "known_error": "In our tests on 74 crystals, none a known magnet or with a U, 83 quadrupole couplings lay typically 10% from the measured ones, but small ones can be far off, and in four salts with nearly degenerate d orbitals Fe's Mössbauer splittings were mostly 1.6 to 3 times too large."}, "notes": ["The gradients are for atoms at rest. Vzz is the tensor's principal value of largest size. A coupling is the size of eQVzz/h, for the isotope's tabulated quadrupole moment Q (Stone, IAEA, INDC(NDS)-0833, 2021). A site's number counts its element's sites in the structure's order.", "Spin–orbit coupling is left out, which can move the gradients at and beside Sb. In our tests it moved some heavy elements' by next to nothing, and Bi's in Bi₂Se₃ by over half.", "The gradients are those of the magnetic state, whose order, uneven filling of the orbitals or slight distortion can give a site a gradient or an asymmetry that the structure's symmetry forbids. Where it makes a site's atoms differ, the largest is given. An NQR line leaves out the hyperfine field of that order, which would split it.", "The remaining notes are on the crystal's structure and ground state.", "The gap in r²SCAN+U may be too narrow, but a U on Mo or W can also open a gap in a crystal that is really a metal.", "r²SCAN+U can choose the wrong magnetic order, or give one to a crystal that really has none.", "A U can give moments to a compound with one d electron that really has none, as it does the metal SrVO₃, and VO₂, whose ions really pair."], "caution": "Some of these results are doubtful; see the notes after them.", "structure": {"cell": {"a": 6.593, "b": 6.71, "c": 6.121}, "sites": [["Li", "2a", 0, 0, 0], ["Mo", "2d", 0, 0, 0.5], ["Sb", "4l", 0, 0.5, 0.2435], ["O", "4i", 0, 0.3077, 0], ["O", "4j", 0, 0.3054, 0.5], ["O", "8o", 0.2036, 0, 0.2745]], "relaxed_in": "r²SCAN+U (U = 2.7 eV on Mo)", "starting_structure": "a calculated one from the Alexandria database"}, "values": {"sites": {"Li": {"Vzz_1e21_V_per_m2": -0.106, "asymmetry": 0.5, "isotope": "7Li", "quadrupole_coupling_size_MHz": 0.102, "highest_NQR_line_MHz": 0.053}, "Mo": {"Vzz_1e21_V_per_m2": -13.4, "asymmetry": 0.04, "isotope": "95Mo", "quadrupole_coupling_size_MHz": 7.15, "highest_NQR_line_MHz": 2.14}, "Sb": {"Vzz_1e21_V_per_m2": 7.41, "asymmetry": 0.09, "Vzz_axis": "along b", "isotope": "121Sb", "quadrupole_coupling_size_MHz": 97.2, "highest_NQR_line_MHz": 29.1}, "O1": {"Vzz_1e21_V_per_m2": -11.1, "asymmetry": 0.94, "isotope": "17O", "quadrupole_coupling_size_MHz": 6.89, "highest_NQR_line_MHz": 1.84}, "O2": {"Vzz_1e21_V_per_m2": -10.9, "asymmetry": 0.06, "isotope": "17O", "quadrupole_coupling_size_MHz": 6.77, "highest_NQR_line_MHz": 2.03}, "O3": {"Vzz_1e21_V_per_m2": 9.05, "asymmetry": 0.28, "isotope": "17O", "quadrupole_coupling_size_MHz": 5.6, "highest_NQR_line_MHz": 1.65}}}, "ground_state": {"method": "r²SCAN+U", "program": "dft", "energy_above_hull_meV_per_atom": 68, "magnetic_order": "antiferromagnetic"}, "notes_on_the_results": {"notes": ["By Löwdin's projections, Sb's p orbital along the axis of Vzz holds 0.57 electrons, and the two across it 0.58 each on average. These counts move charge from anions to cations, so they compare only between sites with like neighbours, and to about 0.03 electron. In our tests an imbalance of under 0.2 electron followed the gradient poorly.", "Where the asymmetry is near 1, Vzz's sign and axis say little.", "The remaining notes are on the crystal's structure and ground state.", "The electrons with a U may settle in several states, and this is the lowest that a search found in this cell."]}, "run_times": {"this_property": ["r²SCAN+U single point with electric field gradients (24 atoms, 144 k-points, spin-polarised): 23 s on 16 vCPUs (Intel Xeon).", "r²SCAN+U single point (24 atoms, 144 k-points, spin-polarised): 32 s on 16 vCPUs (Intel Xeon).", "Together these used 15 vCPU-minutes."]}}